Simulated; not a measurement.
{"material": "amorphous SiO₂/largely crystalline HfO₂ with an oxide layer of 50% Ga and 50% Mo", "family": "dipole layers between amorphous silica and largely crystalline hafnia", "design": {"dopant": "Ga", "codopant": "Mo", "share": 50}, "added_cations_1e14_per_cm2": {"Ga": 3.63, "Mo": 3.63}, "method": "Learned potentials made this structure. NEP89 quenched the two films, and PET-MAD relaxed them, and then, with every mass set to 25 u, melted the middle of the stack at 5000 K, held it at 3200 K for 4.5 ps, cooled it to 1400 K in 9 ps and then to 100 K, and relaxed it. r²SCAN at 500 eV (PAW, Γ point, dipole correction) then relaxed it for up to 12 steps, towards 0.12 eV/Å. Atoms tagged 0 stayed where the potentials put them, and those tagged 2 moved as one body. The undoped stacks' and crystalline oxides' values were calculated beforehand in the DFT code, with the same PAW files. A threshold shift is the vacuum step of a blank, which is the same stack with a layer of HfO₂, less this stack's.", "check_against_measurements": "This method missed its check: for six elements, differences between mean shifts were 0.32 V off, where 0.25 was allowed and predicting no change gives 0.44. That supports a large change's direction, and not its size. The other quantities are unchecked. No measured shift was compared for Ga. No measured shift was compared for Mo.", "limits": "There is no silicon channel, gate metal or fixed charge, and the layer was put at the interface by hand. The potentials have no explicit long-range electrostatics. PET-MAD's energies favour large dipoles more than r²SCAN's do, so it probably exaggerates differences between layers. The slab's free faces can set its gap. The melt's height is fixed by an assumed volume for each oxide, which the added thickness mostly repeats.", "note": "This is one small glass. Its step scatters from glass to glass by 0.6 to 1.2 V, depending on the layer, so only the mean of many is a prediction. A state's shares are as the DFT code divides it among the atoms, and another division would give other shares.", "zero_of_the_shifts": "The blank only adds HfO₂ to HfO₂, which should shift nothing, yet its vacuum step lies 0.26 ± 0.05 V from that of the stack with no layer, for an unknown cause. So the zero of these shifts is unsure by about that much, and those from the blank were mostly more negative than the measured ones.", "threshold_shift_of_all_cells_V": {"mean": -0.004, "standard_error": 0.075, "cells": 128, "mean_from_the_stack_with_no_layer": 0.261}, "r2SCAN": {"vacuum_step_hafnia_less_silica_eV": -1.804, "slab_gap_eV": 2.837, "highest_filled_state_shares": {"O": 0.96, "Si": 0.0, "Hf": 0.02, "Ga": 0.01, "Mo": 0.01}, "lowest_empty_state_shares": {"O": 0.39, "Si": 0.0, "Hf": 0.02, "Ga": 0.03, "Mo": 0.55}, "threshold_shift_V": 0.701, "largest_force_left_eV_per_angstrom": 0.102, "dopants": {"Ga": {"effective_coordination_number": 4.0, "oxygen_bond_angstrom": 1.869, "share_of_its_oxygens_on_Si": 0.2, "share_of_its_oxygens_on_Hf": 0.4}, "Mo": {"effective_coordination_number": 4.15, "oxygen_bond_angstrom": 1.794, "share_of_its_oxygens_on_Si": 0.11, "share_of_its_oxygens_on_Hf": 0.44}}, "Si_O_Si_bridges": 45, "oxygens_on_one_Si": 6, "O_O_bonds": 0}, "structure_from_the_learned_potentials": {"cell_angstrom": [10.5, 10.5, 30.0], "elements": "O Si O Si O O Si Si O Si O Si O O O O Si O O O O Si Si O O O Si O O O O O Si O O O O Si O O O O Si O O Si Si Si O O O Si O O Si O O O O O O Si Si O O O O O Si Si Si Si O O O O O Hf O Hf O Hf O O O O Hf O O O Hf O O O Hf Hf O O O O O Hf O O O Hf O O O O O Hf Hf Hf Hf Hf Hf O O Hf O O O O Hf Hf O Hf O O Hf O Hf O O O O Hf Hf Hf O O O O Ga O O Mo O O O O O O Ga O O O O Ga O Ga Mo Mo O O O O O Mo", "tags": "11000111100000111010100001100110101010001001010000001100100111111111110012121112111122121221121111122122122212211212212221221212222211112212121111111111111111111111111111", "positions_angstrom": [[0.748, 1.609, 14.999], [6.877, 2.486, 11.371], [5.775, 4.204, 5.723], [0.482, 7.724, 6.366], [7.397, 4.171, 7.733], [2.693, 3.602, 10.142], [5.408, 0.072, 10.941], [3.208, 9.576, 12.684], [6.572, 3.772, 12.284], [7.151, 4.893, 6.286], [1.87, 5.605, 8.602], [2.647, 4.184, 8.612], [4.549, 8.046, 6.624], [10.038, 4.964, 7.598], [7.016, 2.802, 9.804], [5.917, 5.94, 11.127], [5.885, 7.067, 10.03], [0.224, 9.252, 5.822], [7.388, 7.725, 9.988], [6.677, 8.81, 7.737], [5.595, 1.545, 11.538], [1.114, 0.074, 6.275], [10.056, 5.0, 5.967], [2.691, 8.866, 8.528], [0.391, 0.531, 7.643], [1.428, 5.158, 11.84], [2.53, 3.972, 11.734], [0.072, 7.45, 7.942], [1.223, 1.496, 5.493], [10.138, 5.917, 10.09], [0.162, 1.198, 12.442], [8.544, 4.627, 5.462], [3.43, 9.114, 9.934], [0.797, 4.043, 5.486], [2.097, 2.84, 12.809], [3.434, 2.932, 5.778], [6.779, 10.151, 10.119], [5.918, 7.465, 7.255], [4.088, 4.281, 7.877], [10.306, 6.548, 5.484], [3.017, 8.446, 13.817], [8.363, 1.619, 7.828], [0.286, 5.98, 8.622], [10.046, 3.49, 11.125], [2.669, 10.062, 6.328], [9.284, 5.15, 14.186], [9.507, 0.617, 8.45], [7.537, 9.067, 9.083], [5.611, 6.534, 8.548], [2.092, 7.518, 6.314], [8.942, 9.605, 8.555], [4.738, 3.371, 6.68], [8.212, 1.775, 11.897], [9.871, 1.162, 9.929], [7.131, 2.637, 8.218], [1.788, 3.089, 7.74], [9.439, 5.644, 12.637], [5.706, 2.26, 7.451], [6.842, 6.506, 6.318], [7.081, 10.457, 19.052], [4.215, 0.036, 9.832], [9.728, 1.912, 11.349], [5.486, 4.96, 12.292], [4.614, 8.04, 10.267], [3.972, 4.501, 12.178], [2.481, 9.164, 11.254], [4.788, 9.806, 12.276], [2.487, 0.369, 13.387], [1.352, 1.55, 13.489], [10.358, 5.05, 11.445], [1.808, 2.898, 6.102], [3.081, 8.616, 6.962], [4.316, 4.183, 15.676], [2.083, 9.026, 24.534], [9.005, 2.651, 20.469], [5.583, 9.024, 24.53], [2.172, 8.093, 20.657], [0.397, 7.04, 20.444], [9.162, 5.427, 20.616], [3.834, 2.626, 24.096], [4.984, 1.126, 16.068], [3.824, 1.791, 20.474], [0.352, 8.742, 19.106], [9.358, 10.209, 17.306], [3.836, 4.096, 22.705], [7.335, 4.094, 22.714], [5.545, 4.248, 19.276], [2.092, 6.583, 24.478], [9.045, 7.992, 20.723], [0.333, 4.099, 22.717], [7.332, 2.622, 24.1], [3.983, 8.63, 19.005], [5.669, 5.472, 20.881], [9.082, 6.582, 24.485], [3.928, 7.011, 20.421], [0.4, 1.809, 20.349], [9.396, 2.529, 17.071], [5.405, 0.283, 20.892], [2.075, 5.554, 20.881], [2.087, 3.774, 24.526], [7.337, 1.369, 22.514], [7.254, 1.559, 20.364], [3.841, 6.624, 22.52], [0.326, 1.373, 22.519], [0.14, 9.241, 14.81], [5.586, 5.213, 23.002], [0.331, 9.344, 22.72], [7.336, 6.622, 22.523], [0.387, 3.428, 19.021], [3.832, 9.344, 22.713], [9.081, 3.773, 24.534], [8.017, 6.669, 16.939], [2.176, 4.445, 19.157], [3.834, 7.875, 24.106], [2.148, 9.589, 19.21], [0.333, 7.877, 24.113], [9.083, 5.214, 23.01], [2.11, 0.291, 20.814], [5.584, 1.33, 24.466], [7.333, 7.874, 24.11], [3.832, 1.369, 22.514], [9.147, 0.224, 20.734], [7.335, 9.341, 22.715], [5.585, 6.58, 24.479], [8.924, 9.388, 19.213], [0.332, 2.626, 24.104], [2.119, 2.87, 20.697], [5.584, 10.458, 22.997], [0.335, 6.625, 22.528], [9.081, 9.025, 24.538], [2.082, 10.461, 23.003], [5.581, 3.772, 24.526], [7.457, 6.729, 20.366], [2.578, 9.986, 16.549], [3.858, 0.585, 18.742], [0.892, 6.173, 18.724], [2.081, 1.334, 24.47], [9.082, 10.462, 23.003], [8.894, 3.967, 18.857], [2.086, 5.215, 23.004], [3.947, 5.667, 18.96], [9.079, 1.331, 24.477], [0.16, 5.662, 14.979], [7.75, 8.5, 15.66], [0.604, 1.895, 16.886], [5.982, 6.075, 16.619], [9.4, 5.228, 17.329], [0.683, 6.119, 16.693], [7.645, 7.906, 18.589], [5.794, 7.96, 20.607], [8.442, 0.664, 14.97], [1.925, 7.359, 16.319], [5.577, 2.81, 20.753], [1.698, 4.692, 17.042], [5.571, 9.47, 19.561], [5.644, 5.662, 13.739], [3.863, 3.168, 18.867], [2.486, 2.324, 16.691], [7.106, 2.899, 18.776], [8.53, 2.502, 15.435], [6.875, 3.361, 15.664], [1.922, 8.812, 15.18], [3.563, 0.97, 16.951], [5.843, 4.817, 15.371], [7.259, 5.411, 18.755], [0.95, 0.878, 18.541], [9.252, 3.549, 14.167], [8.051, 5.803, 15.005], [9.838, 7.584, 16.802], [9.085, 9.643, 15.665]]}, "structure_after_r2SCAN": {"cell_angstrom": [10.5, 10.5, 30.0], "elements": "O Si O Si O O Si Si O Si O Si O O O O Si O O O O Si Si O O O Si O O O O O Si O O O O Si O O O O Si O O Si Si Si O O O Si O O Si O O O O O O Si Si O O O O O Si Si Si Si O O O O O Hf O Hf O Hf O O O O Hf O O O Hf O O O Hf Hf O O O O O Hf O O O Hf O O O O O Hf Hf Hf Hf Hf Hf O O Hf O O O O Hf Hf O Hf O O Hf O Hf O O O O Hf Hf Hf O O O O Ga O O Mo O O O O O O Ga O O O O Ga O Ga Mo Mo O O O O O Mo", "tags": "11000111100000111010100001100110101010001001010000001100100111111111110012121112111122121221121111122122122212211212212221221212222211112212121111111111111111111111111111", "positions_angstrom": [[0.93, 1.523, 14.925], [6.977, 2.503, 11.37], [5.775, 4.204, 5.723], [0.482, 7.724, 6.366], [7.397, 4.171, 7.733], [2.81, 3.623, 10.14], [5.476, 0.129, 10.882], [3.38, 9.548, 12.618], [6.695, 3.807, 12.259], [7.151, 4.893, 6.286], [1.87, 5.605, 8.602], [2.647, 4.184, 8.612], [4.549, 8.046, 6.624], [10.038, 4.964, 7.598], [7.089, 2.812, 9.802], [5.916, 6.025, 11.205], [5.893, 7.075, 10.032], [0.224, 9.252, 5.822], [7.394, 7.734, 9.991], [6.677, 8.81, 7.737], [5.678, 1.584, 11.521], [1.114, 0.074, 6.275], [10.056, 5.0, 5.967], [2.691, 8.866, 8.528], [0.391, 0.531, 7.643], [1.555, 5.142, 11.828], [2.681, 3.977, 11.735], [0.072, 7.45, 7.942], [1.223, 1.496, 5.493], [10.182, 5.91, 10.098], [0.309, 1.162, 12.379], [8.544, 4.627, 5.462], [3.476, 9.159, 9.893], [0.797, 4.043, 5.486], [2.269, 2.787, 12.748], [3.434, 2.932, 5.778], [6.832, 10.198, 10.075], [5.918, 7.465, 7.255], [4.088, 4.281, 7.877], [10.306, 6.548, 5.484], [3.339, 8.366, 13.696], [8.363, 1.619, 7.828], [0.286, 5.98, 8.622], [10.196, 3.466, 11.071], [2.669, 10.062, 6.328], [9.669, 5.06, 14.12], [9.507, 0.617, 8.45], [7.537, 9.067, 9.083], [5.611, 6.534, 8.548], [2.092, 7.518, 6.314], [8.942, 9.605, 8.555], [4.738, 3.371, 6.68], [8.321, 1.809, 11.914], [9.901, 1.142, 9.922], [7.131, 2.637, 8.218], [1.788, 3.089, 7.74], [9.594, 5.63, 12.604], [5.706, 2.26, 7.451], [6.842, 6.506, 6.318], [7.841, 10.527, 18.86], [4.265, 0.084, 9.789], [9.834, 1.905, 11.332], [5.61, 4.998, 12.376], [4.648, 8.08, 10.218], [4.094, 4.52, 12.267], [2.561, 9.214, 11.23], [4.934, 9.817, 12.196], [2.66, 0.31, 13.378], [1.527, 1.493, 13.4], [10.493, 5.023, 11.41], [1.808, 2.898, 6.102], [3.081, 8.616, 6.962], [4.876, 3.614, 15.373], [2.822, 9.052, 24.309], [9.717, 2.662, 20.304], [6.322, 9.05, 24.305], [2.892, 8.082, 20.419], [1.105, 7.019, 20.22], [9.898, 5.44, 20.489], [4.573, 2.652, 23.871], [5.364, 0.837, 15.576], [4.548, 1.806, 20.212], [1.074, 8.673, 18.865], [10.011, 10.139, 17.064], [4.575, 4.122, 22.48], [8.075, 4.12, 22.489], [6.229, 4.342, 18.942], [2.831, 6.609, 24.254], [9.771, 8.007, 20.494], [1.072, 4.124, 22.492], [8.072, 2.648, 23.876], [4.747, 8.679, 18.81], [6.359, 5.507, 20.625], [9.822, 6.608, 24.26], [4.656, 7.046, 20.215], [1.099, 1.785, 20.168], [9.926, 2.46, 16.958], [6.118, 0.305, 20.638], [2.775, 5.555, 20.663], [2.826, 3.8, 24.301], [8.076, 1.395, 22.29], [7.936, 1.627, 20.144], [4.581, 6.65, 22.295], [1.065, 1.398, 22.294], [0.528, 9.028, 14.545], [6.325, 5.239, 22.777], [1.07, 9.37, 22.495], [8.075, 6.648, 22.298], [1.094, 3.343, 18.755], [4.571, 9.37, 22.488], [9.82, 3.799, 24.309], [8.537, 6.607, 16.826], [2.867, 4.422, 18.957], [4.574, 7.901, 23.882], [2.853, 9.563, 18.993], [1.072, 7.903, 23.889], [9.822, 5.24, 22.785], [2.852, 0.292, 20.59], [6.324, 1.356, 24.241], [8.073, 7.9, 23.885], [4.571, 1.395, 22.289], [9.933, 0.222, 20.516], [8.075, 9.367, 22.491], [6.324, 6.606, 24.255], [9.665, 9.4, 18.995], [1.071, 2.652, 23.879], [2.836, 2.875, 20.46], [6.324, 10.484, 22.772], [1.075, 6.651, 22.303], [9.82, 9.051, 24.313], [2.821, 10.487, 22.778], [6.32, 3.798, 24.302], [8.156, 6.796, 20.211], [2.987, 9.826, 16.452], [4.474, 0.644, 18.407], [1.462, 6.046, 18.521], [2.821, 1.36, 24.246], [9.821, 10.487, 22.779], [9.607, 3.982, 18.726], [2.826, 5.24, 22.779], [4.575, 5.73, 18.747], [9.819, 1.357, 24.252], [0.585, 5.62, 14.802], [8.135, 8.347, 15.586], [1.108, 1.783, 16.831], [6.516, 5.222, 16.835], [10.006, 5.149, 17.095], [1.229, 5.935, 16.51], [8.196, 8.002, 18.443], [6.5, 8.02, 20.5], [8.891, 0.43, 14.812], [2.398, 7.242, 16.167], [6.269, 2.842, 20.477], [2.367, 4.624, 16.774], [6.378, 9.455, 19.33], [5.94, 5.57, 13.856], [4.555, 3.215, 18.619], [2.95, 2.152, 16.394], [7.825, 2.982, 18.581], [9.233, 2.249, 15.237], [7.46, 2.96, 15.289], [2.269, 8.689, 15.076], [4.053, 0.807, 16.621], [6.37, 4.369, 15.255], [8.072, 5.496, 18.654], [1.535, 0.781, 18.405], [9.781, 3.471, 14.022], [8.423, 5.603, 15.003], [10.283, 7.53, 16.645], [9.547, 9.423, 15.515]]}, "run_times": ["melt and quench of 2 cells with the learned potential PET-MAD, 64 runs (170 atoms): 2,516 to 6,238 s each on 4 vCPUs (AMD EPYC, Intel Xeon).", "r²SCAN relaxation, 128 runs (170 atoms): 104 to 777 s each on 16 vCPUs (AMD EPYC, Intel Xeon).", "HSE06 single point, 4 runs (170 atoms): 717 to 987 s each on 16 vCPUs (AMD EPYC, Intel Xeon)."]}